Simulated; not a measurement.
{"formula": "Gd2Si2O7", "space_group": "P2_1/c", "property": "electric field gradients and quadrupole couplings", "method": {"name": "r²SCAN", "program": "dft", "known_error": "In our tests on 74 crystals, none a known magnet or with a U, 83 quadrupole couplings lay typically 10% from the measured ones, but small ones can be far off, and in four salts with nearly degenerate d orbitals Fe's Mössbauer splittings were mostly 1.6 to 3 times too large."}, "notes": ["The gradients are for atoms at rest. Vzz is the tensor's principal value of largest size. A coupling is the size of eQVzz/h, for the isotope's tabulated quadrupole moment Q (Stone, IAEA, INDC(NDS)-0833, 2021). A site's number counts its element's sites in the structure's order.", "Spin–orbit coupling is left out, which can move the gradients at and beside Gd. In our tests it moved some heavy elements' by next to nothing, and Bi's in Bi₂Se₃ by over half.", "The gradient at Gd is less sure than the known error says: in our tests on three metals, Gd's was 0.4 to 1.6 times the measured one.", "The gradients are those of the magnetic state, whose order, uneven filling of the orbitals or slight distortion can give a site a gradient or an asymmetry that the structure's symmetry forbids. Where it makes a site's atoms differ, the largest is given. An NQR line leaves out the hyperfine field of that order, which would split it.", "The remaining notes are on the crystal's structure and ground state.", "A crystal with this formula and space group has been made, but this one began from another, predicted structure, and needn't have the same arrangement of atoms.", "The gap in r²SCAN is typically 20 to 30% too narrow, by our tests.", "r²SCAN can choose the wrong magnetic order, or give one to a crystal that really has none."], "caution": "The crystal's structure or ground state is in some doubt; see the notes after the results.", "structure": {"cell": {"a": 4.71, "b": 11.03, "c": 5.668, "beta": 95.92}, "sites": [["Gd", "4e", 0.3861, 0.1499, 0.5933], ["Si", "4e", 0.1397, 0.6111, 0.3587], ["O", "2a", 0, 0, 0], ["O", "4e", 0.1177, 0.1999, 0.2468], ["O", "4e", 0.2922, 0.5526, 0.1379], ["O", "4e", 0.3741, 0.6815, 0.5389]], "relaxed_in": "r²SCAN", "starting_structure": "a calculated one from the Open Quantum Materials Database"}, "values": {"sites": {"Gd": {"Vzz_1e21_V_per_m2": 20.3, "asymmetry": 0.45, "isotope": "155Gd", "quadrupole_coupling_size_MHz": 623, "highest_NQR_line_MHz": 322}, "Si": {"Vzz_1e21_V_per_m2": 1.99, "asymmetry": 0.49}, "O1": {"Vzz_1e21_V_per_m2": 9.35, "asymmetry": 0.17, "Vzz_axis": "towards a neighbouring Si", "isotope": "17O", "quadrupole_coupling_size_MHz": 5.79, "highest_NQR_line_MHz": 1.73}, "O2": {"Vzz_1e21_V_per_m2": 5.13, "asymmetry": 0.44, "Vzz_axis": "towards a neighbouring Si", "isotope": "17O", "quadrupole_coupling_size_MHz": 3.18, "highest_NQR_line_MHz": 0.921}, "O3": {"Vzz_1e21_V_per_m2": 4.59, "asymmetry": 0.06, "Vzz_axis": "towards a neighbouring Si", "isotope": "17O", "quadrupole_coupling_size_MHz": 2.84, "highest_NQR_line_MHz": 0.852}, "O4": {"Vzz_1e21_V_per_m2": 5.13, "asymmetry": 0.5, "Vzz_axis": "towards a neighbouring Si", "isotope": "17O", "quadrupole_coupling_size_MHz": 3.18, "highest_NQR_line_MHz": 0.913}}}, "ground_state": {"method": "r²SCAN", "program": "dft", "energy_above_hull_meV_per_atom": 9, "magnetic_order": "antiferromagnetic"}, "notes_on_the_results": {"notes": ["By Löwdin's projections, O1's p orbital along the axis of Vzz holds 1.59 electrons, and the two across it 1.82 each on average; O2's p orbital along the axis of Vzz holds 1.62 electrons, and the two across it 1.75 each on average; O4's p orbital along the axis of Vzz holds 1.62 electrons, and the two across it 1.75 each on average. These counts move charge from anions to cations, so they compare only between sites with like neighbours, and to about 0.03 electron. In our tests such counts followed large changes of a gradient, but not always those of about 10%.", "The remaining notes are on the crystal's structure and ground state.", "The crystal lies 9 meV per atom above another structure of this formula, a measured one (COD 8103805) in space group P-1."]}, "run_times": {"this_property": ["r²SCAN single point with electric field gradients (22 atoms, 144 k-points, spin-polarised): 1.9 min on 16 vCPUs (AMD EPYC).", "r²SCAN single point (22 atoms, 144 k-points, spin-polarised): 97 s on 16 vCPUs (AMD EPYC).", "Together these used 57 vCPU-minutes."]}}